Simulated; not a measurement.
{"formula": "CuTi2O5", "space_group": "C2/c", "property": "surface energy and band edges", "of": {"face": "(1 0 0)", "terminations": ["CuO, with O at 0.80 Å beneath it as cut", "O, with Ti at 0.52 Å beneath it as cut"]}, "method": {"name": "r²SCAN on a slab, with HSE06 for the band edges that are marked so", "program": "dft", "known_error": "Magnets with a gap are untested, and on ten faces of other crystals ionisation energies were on average 0.8 eV too low in r²SCAN and 0.4 eV off in HSE06, and up to 1.7 and 1.1 too low."}, "notes": ["The slab was started in the crystal's magnetic order, and no other was tried at the face.", "The moments are sizes, for each element's outermost atoms, however deep those lie. Each is within a sphere whose radius is about 0.4 of its atom's shortest bond, so a change in that bond at the face changes the value by that alone.", "The cut breaks 17.4 Ti–O (2.05 to 2.32 Å) and 11.6 Cu–O (2.03 to 2.28 Å) bonds per nm², for the two new faces together.", "The slab's two sides differ, so its energy and stress are their means, and any pair of numbers is in the order of the terminations.", "The slab's atoms weren't shaken in DFT, so any distortion that orders the orbitals at the face may have been missed. In our tests with a U on six faces whose ions have a choice of orbitals, shaking lowered two surface energies, by 12 and 23%.", "The slab is bare and stoichiometric. A learned potential (PET-OMat) chose its cut and starting positions, from which r²SCAN relaxed it, with its middle held. A reconstruction may have been missed.", "The remaining notes are on the crystal's structure and ground state.", "r²SCAN can choose the wrong magnetic order, or give one to a crystal that really has none."], "caution": "The crystal's structure or ground state is in some doubt; see the notes after the results.", "values": {"mean_surface_energy_J_per_m2": 0.76, "ionisation_energy_eV": [6.0, 6.13], "electron_affinity_eV": [4.96, 5.1], "ionisation_energy_hse06_eV": [7.23, 7.41], "electron_affinity_hse06_eV": [3.75, 3.93], "mean_tensile_surface_stress_averaged_over_directions_N_per_m": 0.6, "outer_atoms_move_out_from_slab_middle_A": [{"O": -0.19, "Cu": -0.45}, {"O": 0.16}], "moment_within_spheres_of_topmost_atoms_μB": [{"Cu": 0.59}, {"Cu": 0.65}], "their_moment_within_spheres_in_the_crystal_μB": [{"Cu": 0.65}, {"Cu": 0.65}]}, "structure": {"cell": {"a": 10.353, "b": 4.993, "c": 6.898, "beta": 108.91}, "sites": [["Cu", "4a", 0, 0, 0], ["Ti", "8f", 0.1349, 0.4805, 0.2239], ["O", "4e", 0, 0.1934, 0.25], ["O", "8f", 0.0813, 0.3493, 0.9429], ["O", "8f", 0.206, 0.1915, 0.6669]], "relaxed_in": "r²SCAN", "starting_structure": "a calculated one from the Open Quantum Materials Database", "slab": {"atoms": 80, "thickness_A": 24.5, "surface_cell": {"a": 4.99, "b": 6.9, "gamma": 90.0}}}, "ground_state": {"method": "r²SCAN", "program": "dft", "energy_above_hull_meV_per_atom": 62, "magnetic_order": "antiferromagnetic"}, "notes_on_the_results": {"notes": ["The remaining notes are on the crystal's structure and ground state.", "Without a U, the gap in r²SCAN of a compound with moments on an open d shell can be several times too narrow."]}, "run_times": {"this_property": ["The learned potential PET-OMat, first guess at the structure, which DFT may not use (16 atoms): 7 s on 4 vCPUs (AMD EPYC).", "The learned potential PET-OMat, screening and relaxations of candidate slabs, 5 runs: from 8 s (at most 96 atoms) to 11 min (at most 96 atoms, 14 faces) on 16 vCPUs, summing to 21 min.", "r²SCAN single point, 16 runs (spin-polarised): from 9 s (16 atoms, 75 k-points) to 22 min (192 atoms, 33 k-points, cell with vacuum) on 16 vCPUs, summing to 68 min.", "r²SCAN relaxation in a fixed cell, 6 runs (spin-polarised, cell with vacuum): from 63 s (48 atoms, 12 k-points, 6 steps) to 8.6 min (128 atoms, 16 k-points, 6 steps) on 16 vCPUs (AMD EPYC), summing to 27 min.", "r²SCAN relaxation in a fixed cell (192 atoms, 16 k-points, spin-polarised, cell with vacuum, 8 steps): 10 min on 32 vCPUs (AMD EPYC).", "r²SCAN single point with band energies, 3 runs (spin-polarised, cell with vacuum): from 5.5 min (80 atoms, 30 k-points, bands at 29 k-points) to 23 min (192 atoms, 33 k-points, bands at 14 k-points) on 16 vCPUs (AMD EPYC), summing to 40 min.", "r²SCAN single point with band energies (16 atoms, 50 k-points, bands at 1 k-point, spin-polarised): 18 s on 4 vCPUs (AMD EPYC).", "HSE06 single point with band energies (16 atoms, 50 k-points, bands at 5 k-points, spin-polarised): 55 s on 16 vCPUs (Intel Xeon).", "HSE06 single point, 3 runs (spin-polarised, cell with vacuum): from 2.8 min (48 atoms, 12 k-points) to 28 min (128 atoms, 5 k-points) on 16 vCPUs (AMD EPYC), summing to 52 min.", "Together these used 61 vCPU-hours.", "These runs were for 3 cuts of its faces together."]}}